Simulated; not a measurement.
{"formula": "Mg2In5Ga2", "space_group": "P-1", "property": "electric field gradients and quadrupole couplings", "method": {"name": "r²SCAN", "program": "dft", "known_error": "In our tests on 74 crystals, 83 quadrupole couplings of various elements lay typically 10% from the measured ones, and within 25% four times in five, though small ones can be far off."}, "notes": ["The gradients are for atoms at rest. Vzz is the tensor's principal value of largest size. A coupling is the size of eQVzz/h, for the isotope's tabulated quadrupole moment Q (Stone, IAEA, INDC(NDS)-0833, 2021). A site's number counts its element's sites in the structure's order.", "Spin–orbit coupling is left out, which can move the gradients at and beside In. In our tests it moved some heavy elements' by next to nothing, and Bi's in Bi₂Se₃ by over half."], "caution": "Some of these results are doubtful; see the notes after them.", "structure": {"cell": {"a": 5.265, "b": 6.369, "c": 7.125, "alpha": 73.23, "beta": 78.2, "gamma": 70.27}, "sites": [["Mg", "2i", 0.2172, 0.2788, 0.6182], ["In", "1a", 0, 0, 0], ["In", "2i", 0.2051, 0.7849, 0.6081], ["In", "2i", 0.3455, 0.2306, 0.1389], ["Ga", "2i", 0.364, 0.6317, 0.2438]], "relaxed_in": "r²SCAN", "starting_structure": "a calculated one from the Alexandria database"}, "values": {"sites": {"Mg": {"Vzz_1e21_V_per_m2": -0.85, "asymmetry": 0.9, "isotope": "25Mg", "quadrupole_coupling_size_MHz": 4.09, "highest_NQR_line_MHz": 1.1}, "In1": {"Vzz_1e21_V_per_m2": -8.93, "asymmetry": 0.78, "isotope": "115In", "quadrupole_coupling_size_MHz": 167, "highest_NQR_line_MHz": 26.3}, "In2": {"Vzz_1e21_V_per_m2": 4.21, "asymmetry": 0.37, "isotope": "115In", "quadrupole_coupling_size_MHz": 78.6, "highest_NQR_line_MHz": 13.0}, "In3": {"Vzz_1e21_V_per_m2": 7.83, "asymmetry": 0.18, "isotope": "115In", "quadrupole_coupling_size_MHz": 146, "highest_NQR_line_MHz": 24.3}, "Ga": {"Vzz_1e21_V_per_m2": -3.14, "asymmetry": 0.59, "Vzz_axis": "at 53° to its shortest bond (to In)", "isotope": "69Ga", "quadrupole_coupling_size_MHz": 13.0, "highest_NQR_line_MHz": 6.85}}}, "ground_state": {"method": "r²SCAN", "program": "dft", "energy_above_hull_meV_per_atom": 83, "magnetic_order": "none"}, "notes_on_the_results": {"notes": ["By Löwdin's projections, Ga's p orbital along the axis of Vzz holds 0.92 electrons, and the two across it 0.73 each on average. These counts move charge from anions to cations, so they compare only between sites with like neighbours, and to about 0.03 electron. In our tests an imbalance of under 0.2 electron followed the gradient poorly.", "At Mg, In1, In2 and In3, a coarser mesh of k-points may change the gradient by up to a quarter, or by 0.04 × 10²¹ V/m² where it is small.", "Where the asymmetry is near 1, Vzz's sign and axis say little.", "The remaining notes are on the crystal's structure and ground state.", "The crystal's relaxation moved far from the starting structure."]}, "run_times": {"this_property": ["r²SCAN single point with electric field gradients, 2 runs (9 atoms): 29 s (936 k-points) and 74 s (1,920 k-points) on 16 vCPUs.", "r²SCAN single point (9 atoms, 480 k-points): 29 s on 16 vCPUs (AMD EPYC).", "Together these used 35 vCPU-minutes."]}}